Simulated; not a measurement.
{"formula": "Cs6SnCl8", "space_group": "R-3", "property": "orbital make-up of the electronic states", "method": {"name": "r²SCAN+rVV10, with Löwdin's projections of the states", "program": "our DFT code", "known_error": "In our tests on 61 crystals, our DFT code and VASP agreed within 0.05 eV on a centre and 1 point on a share nine times in ten, but another choice of orbitals often changes a share by 10 to 60% of itself, and typically moves a centre by 0.1 eV, or by 0.3 for an early metal's d and 0.7 for a metal's p."}, "notes": ["Our DFT code projects the states on free atoms' orbitals, made orthogonal by Löwdin's method, and our own script averages over energy, so counts and shares are approximate.", "A shell's centre is the mean energy of the middle 80% of its filled states, over all its element's atoms, and its marks are the means around their 10% and 90% points. Its count includes its share of the bonds, so a formally empty shell has one too.", "Energies are from the valence-band top, and states are counted down to −17 eV. A shell may have gaps between its marks, so its centre is a mean and needn't be a level. Weight in a distant band can pull a mark far out, and the centre too.", "The shares of the highest filled and the lowest empty state are means over any states that are degenerate with them. Those within 0.3 eV can differ, since a flatter band nearby can outweigh that state.", "The rest of the states lies in shells that aren't named, such as most elements' outer s, or in no orbital, as between the atoms. Most metals' empty p shells aren't projected on, so their neighbours' counts and shares take in part of that weight.", "The empty d shell of Cs isn't projected on, so the other atoms' shares take in part of that weight.", "These states are calculated without spin–orbit coupling, which would split Cs 5p and Sn 5p.", "The remaining notes are on the crystal's structure and ground state.", "The gap of a halide in r²SCAN+rVV10 is typically 25 to 35% too narrow, by our tests.", "With spin–orbit coupling a gap in r²SCAN+rVV10 is usually too narrow, so it needn't be nearer the real one than the gap without."], "structure": {"cell": {"a": 9.893, "c": 19.935}, "sites": [["Cs", "18f", 0.0174, 0.4083, 0.9171], ["Sn", "3a", 0, 0, 0], ["Cl", "6c", 0, 0, 0.3444], ["Cl", "18f", 0.0082, 0.2437, 0.0803]], "relaxed_in": "r²SCAN+rVV10", "starting_structure": "a calculated one from the Alexandria database"}, "values": {"filled_shells": {"Cs 5p": {"electrons_per_atom": 6.0, "centre_eV": -7.25, "lower_mark_eV": -7.6, "upper_mark_eV": -6.9}, "Sn 5s": {"electrons_per_atom": 1.9, "centre_eV": -4.29, "lower_mark_eV": -6.8, "upper_mark_eV": 0.0}, "Sn 5p": {"electrons_per_atom": 1.3, "centre_eV": null, "lower_mark_eV": null, "upper_mark_eV": -2.9}, "Cl 3p": {"electrons_per_atom": 5.7, "centre_eV": -1.84, "lower_mark_eV": -3.0, "upper_mark_eV": -1.2}}, "shares_within_0.3_eV_of_the_valence_band_top_percent": {"Cl 3p": 65, "Sn 5s": 31, "the rest": 4}, "shares_within_0.3_eV_of_the_conduction_band_bottom_percent": {"Sn 5p": 59, "Cl 3p": 14, "the rest": 27}, "shares_of_the_highest_filled_state_percent": {"Cl 3p": 65, "Sn 5s": 30, "the rest": 5}, "shares_of_the_lowest_empty_state_percent": {"Sn 5p": 49, "Cl 3p": 13, "the rest": 37}}, "ground_state": {"method": "r²SCAN+rVV10", "program": "our DFT code", "energy_above_hull_meV_per_atom": 39, "magnetic_order": "none"}, "notes_on_the_results": {"notes": ["Part of Sn 5p lies far down, among the s bands, which pull its lower mark down to −14.3 eV, and can pull its centre too, which comes out at −4.54 eV, so neither is given as a value.", "The highest energy at which Cs 5p holds most of the states is −6.90 eV, and the next band begins 0.90 eV above that."]}, "run_times": {"this_property": ["Our DFT code, r²SCAN+rVV10 single point with density of states (15 atoms, 4×4×4 k-mesh, 7×7×7 k-mesh for the density of states): 56 s on 16 vCPUs (Intel Xeon)."]}}